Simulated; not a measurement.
{"formula": "YPSe3S", "space_group": "P-1", "property": "point defect", "of": {"defect": "Mg on Y's site"}, "method": {"name": "r²SCAN+rVV10 supercell at one k-point, searched from several starting structures in PBEsol, corrected for its size, and set against HSE06's band edges", "program": "VASP 6.6.1, with our DFT code for the band edges and the permittivity, and pydefect 0.10.1 for the correction", "known_error": "Twenty-four acceptors' levels were 0.26 eV from measured ones on average, and mostly too deep, and localised holes were up to 0.8 eV too deep; formation energies were 0.5 eV off for Schottky and Frenkel pairs, nearly all in halides, and a like calculation of neutral oxygen vacancies was 0.8 eV off."}, "notes": ["Charges from +3 to −1 were calculated, in a supercell of 48 atoms whose images lie 11.0 Å apart. There, at one mean-value k-point, away from Γ, VASP relaxed 18 defect structures with PBEsol, and then, with r²SCAN+rVV10, the best at each charge that the defect held. A relaxation stops, often at its first step in the second functional, once it is predicted to gain under 4 meV more in the first or 8 meV in the second, and that gain is counted. One that runs out of steps may have up to 50 meV left. The size correction (after Kumagai and Oba) uses a static permittivity of 5.5 to 10.8 by axis.", "Only the nearest neighbours are listed, so longer bonds may be left out.", "The remaining notes are on the crystal's structure and ground state.", "The gap in r²SCAN+rVV10 is typically 20 to 30% too narrow, by our tests."], "caution": "Some of these results are doubtful; see the notes after them.", "values": {"host_band_gap_eV": 2.15, "stable_charges": [0, -1], "further_charges_may_be_stable": true, "transition_levels": [{"charges": "0/-1", "above_valence_band_eV": 0.85, "below_conduction_band_eV": 1.29, "kind": "hole localised at the defect"}], "formation_energy_with_fermi_level_at_valence_band_top_eV": {"+3": 1.36, "0": 1.13, "-1": 1.99}, "formation_energy_with_fermi_level_in_mid_gap_eV": 0.92, "growth_for_these_energies": {"favours_the_defect": "most", "chemical_potentials_from_elements_at_0_K_eV": {"Mg": -3.26, "Y": -5.57}, "in_equilibrium_with": ["the phases into which the crystal would decompose, in its place", "elemental Se", "solid YPSe₄ (structure by analogy)", "solid Mg₂P₂Se₆ from the Materials Project"]}, "unpaired_electrons": {"0": 1, "-1": 0}, "capture_of_a_carrier": {"charge_before": 0, "captures": "electron", "zero_phonon_line_eV": 1.29, "relaxation_energy_eV": 0.54, "mean_phonon_energy_meV": 28, "huang_rhys_factor": null, "classical_barrier_to_nonradiative_capture_eV": 0.26, "emission_peak_if_radiative_eV": 0.75, "emission_width_at_300_K_eV": 0.41}}, "structure": {"cell": {"a": 6.664, "b": 6.819, "c": 7.162, "alpha": 84.92, "beta": 88.39, "gamma": 80.21}, "sites": [["Y", "2i", 0.2122, 0.1963, 0.0662], ["P", "2i", 0.3076, 0.7704, 0.7986], ["Se", "2i", 0.0753, 0.0421, 0.7341], ["Se", "2i", 0.1225, 0.533, 0.7679], ["Se", "2i", 0.4276, 0.2614, 0.3846], ["S", "2i", 0.3949, 0.7772, 0.0727]], "relaxed_in": "r²SCAN+rVV10", "starting_structure": "a calculated one from the Open Quantum Materials Database"}, "ground_state": {"method": "r²SCAN+rVV10", "program": "our DFT code", "energy_above_hull_meV_per_atom": 15, "magnetic_order": "none"}, "notes_on_the_results": {"notes": ["Aligned by the mean electrostatic potential, HSE06's valence-band top lies 0.30 eV below r²SCAN+rVV10's, and its conduction-band bottom 0.27 eV above r²SCAN+rVV10's, whose gap is 1.58 eV with the supercell's settings. Unless it is said below, a deep level stays put while those edges move, so its depth changes by that edge's shift.", "At the level (0/−1) the hole is localised on a pair of Se that were 3.49 Å apart. Its energy is taken from the orbital that it empties, in the distorted cell with that orbital filled, since r²SCAN would spread it out, and moves with the valence-band top from r²SCAN to HSE06. It isn't known whether the defect can turn positive, since no starting structure put a second hole into the first one's distortion.", "At a charge of −1, it has 5 Se at 2.62 to 3.18 Å, 2 S at 2.80 to 2.86 Å and 1 P at 3.30 Å, where Y had 2 S at 2.80 to 2.91 Å, 5 Se at 2.83 to 2.99 Å and 1 P at 3.42 Å. At a charge of 0 the defect has the localised hole. It is shared by two Se, which close from 3.49 to 3.21 Å and hold 48% and 22% of its orbital.", "At a charge of +3 it or the atoms near it can rearrange, but the best such structure that was found misses being stable by 0.23 eV where it comes nearest: it has 1 S at 2.56 Å and 3 Se at 2.65 to 2.71 Å, where Y had 2 S at 2.80 to 2.91 Å, 5 Se at 2.83 to 2.99 Å and 1 P at 3.42 Å (of which 1 P is now 3.70 Å away, 2 Se are now 3.40 to 3.51 Å away and 1 S is now 3.39 Å away), and lies 0.3 Å off the site, and 3 Se atoms have moved 0.7 to 0.9 Å off their sites, and two Se have formed a bond of 2.43 Å.", "These energies put the crystal 15 meV per atom above its competing phases of other formulas, which is within the functional's error, so it is taken as level with them, which narrows the chemical potentials' range or fixes them.", "At a charge of 0 the defect can capture an electron from the conduction-band bottom, which frees 1.29 eV. The atoms then move, by 12.6 amu^½ Å in mass-weighted distance, and give 0.54 eV to phonons, so the emission peaks at 0.75 eV. Of that relaxation, 0.11 eV is the correction for the cell's size, mostly for the ions' polarisation beyond it. The motion and its forces are only those within the cell. By the forces that set off that motion, the phonons' mean energy is 28 meV, and so the Huang–Rhys factor is 19. That makes the band 0.29 eV wide at half its height in the cold, and 0.41 eV at 300 K. The two states' parabolas cross 0.26 eV up, which is the classical barrier to capture without light. Any error in HSE06's gap passes into these energies. Stiff modes rule the phonons' mean energy, and far softer ones the atoms' motion, so that Huang–Rhys factor can't be trusted. In our tests in GaN, this method's emission peaks were 0.15 to 0.9 eV too low.", "At a charge of +3 at least one starting structure didn't settle, or rearranged the whole cell, and is left out.", "These further numbers aren't settled. States at a charge of +2 and +1 aren't counted, since this method can't put a further, loosely held hole on the same footing as the trapped first one. If they are counted, then by r²SCAN+rVV10's own states, at +3, +2, +1, 0 and −1, without the trapped one, (+2/+1) lies 0.13 eV above the valence-band top, and (+1/0) lies 0.24 eV above the valence-band top.", "By this method a hole also traps itself in the perfect crystal, by 0.25 eV, so no more than the rest of its depth binds it to the defect.", "With the Fermi level less than 0.16 eV below the conduction-band bottom its energy is below zero, so it would form until it had pushed the Fermi level back.", "The remaining notes are on the crystal's structure and ground state.", "Another structure of this formula, one from OQMD in space group P-1 too but with its atoms arranged differently, lies 13 meV per atom below the crystal."]}, "run_times": {"this_property": ["Our DFT code, r²SCAN single point (12 atoms, 36 k-points): 11 s on 4 vCPUs (AMD EPYC).", "Our DFT code, r²SCAN single point (12 atoms, 140 k-points): 12 s on 16 vCPUs (AMD EPYC).", "Our DFT code, r²SCAN single point with band energies, 2 runs (12 atoms, 36 k-points): 9 s (bands at 66 k-points) and 17 s (bands at 126 k-points) on 16 vCPUs (AMD EPYC).", "Our DFT code, r²SCAN single point with band energies, 3 runs (12 atoms): from 16 s (60 k-points, bands at 4 k-points) to 18 s (36 k-points, bands at 15 k-points) on 4 vCPUs (AMD EPYC), summing to 51 s.", "Our DFT code, HSE06 single point with band energies (12 atoms, 36 k-points, bands at 5 k-points): 3.5 min on 16 vCPUs (AMD EPYC).", "Our DFT code, r²SCAN DFPT Γ-point phonons, permittivity and Born charges with their ground state (12 atoms, 48 k-points, further k-points of its own for the field's response): 71 s on 16 vCPUs (Intel Xeon).", "pydefect, finite-size charge corrections, 28 runs: 2 to 5 s each on 4 vCPUs, summing to 81 s.", "Its runs, timed or not, include those on the perfect crystal, and any on an element, but not those behind its hull of competing phases."]}}